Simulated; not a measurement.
{"title": "On LiF(100), one Li atom takes 1 NH₃", "sort": "ligand addition", "process": "A model of a step in thermal atomic layer etching. Materials and reagents are varied systematically, so this pair needn't be a known or workable etch.", "surface": "LiF(100). The reacting atom is one of the top Li atoms, chosen for its low coordination. It starts with 5 F as neighbours, of which no F is terminal.", "notation": "Each energy is that of its equation's right side less the left, so it's negative where energy is released. What isn't in square brackets is a gas.", "series": [{"series": "On fluorides and fluorinated surfaces, a metal atom takes 1 NH₃", "what_changes": "the surface", "here": "LiF(100)"}, {"series": "On LiF(100), one Li atom takes 1 of a neutral base", "what_changes": "the ligand", "here": "NH₃"}, {"series": "On LiF(100), one Li atom takes one NH₃ after another", "what_changes": "their number", "here": 1}], "method": {"slab": "The slab was cut from the crystal, at r²SCAN+rVV10's lattice, as a stoichiometric and nonpolar one whose ending the learned potential PET-MAD chose. Both its sides were relaxed in r²SCAN+rVV10 before its lowest atoms were held. For this record DFT relaxed all but the 60 held atoms of the slab's 150 (Li₇₅F₇₅), in a periodic cell of 11.58 by 11.58 Å at 118° (1.18 nm²) that is 27.5 Å high.", "dft": "Plane-wave PAW DFT in our DFT code, with a cutoff of 570 eV (around which the plane waves fade out), the Γ point alone, Gaussian smearing of 0.02 eV and a dipole correction. Each gas is one molecule in a box, at the same cutoff. Structures were converged on r²SCAN+rVV10's own forces, to 0.03 eV/Å unless a doubt says otherwise, by our optimiser, in which a learned potential only chooses the next point. Each energy is then a single point with a search for lower electronic states, magnetic ones included. The values in HSE06-D3(BJ), rev-vdW-DF2, RPBE and ωB97M-V are such single points on r²SCAN+rVV10's structures, and not those methods' own minima or saddles. RPBE has no dispersion term, so can put a state that dispersion binds, as it does a large adsorbed molecule, far too high.", "search": "Each changed surface was searched with the potential PET-MAD-S 1.6, learned from r²SCAN without spin, with D3(BJ) added, in 144 to 480 relaxations from random starts, short hot dynamics, ligands placed anew and hops of anions. Only forms in which every ligand is whole and bonded to the reacting atom, and no other metal atom has moved by over 1.6 Å, were counted. Those counts include a deeper search, from new starts and with more moves of anions, for the surface without its Li atom and 1 F. The vacancy was also searched without the limit on moves, which gained 0.1 eV at most. Molecules' shapes and spins were searched with the learned potential OrbMol-v2. DFT relaxed the lowest one or few of each, and its own lowest is given. A lower form may exist.", "crystal": "The bulk crystal is LiF in the space group Fm-3m, relaxed in r²SCAN+rVV10, with a 9×9×9 mesh of k-points."}, "known_errors": ["This sort of step hasn't been checked against measurements on surfaces.", "A search with twice the effort and another seed led DFT to a form of one of the changed surfaces over 0.1 eV lower in 11 of 46 repeated cases (by up to 1.33 eV). Those repeats were made without any deeper search. On halides, slabs with 1.5 to 2.1 times the atoms changed 12 cases' energies by 0.076 eV on average (2.1% of their mean size), and by at most 0.22. VASP, on the same structures and where it found the same total moments, changed 26 cases' energies by 0.035 eV on average (1.3% of their mean size), and by at most 0.18. A finer k-mesh changed 24 cases' energies by 0.007 eV on average (0.2% of their mean size), and by at most 0.08.", "With two or more ligands on the atom, one search alone can miss a far lower form. ", "Molecules and crystals passed our check of the changes between like cases, against measured or tabulated enthalpies, which include the vibrations that these energies lack. r²SCAN+rVV10's mean errors, with their shares of the enthalpies' mean size, were 0.17 eV (5%) for 19 sublimations of halides, 0.10 eV (9%) for 13 gaseous dimers and adducts, 0.31 eV (33%) for 9 gas reactions that each exchange two to four F for Cl (half of it from InF₃ alone) and 0.33 eV (35%) for 4 reactions that form gaseous acetylacetonates. In the first two groups its values mostly lie above the enthalpies. On r²SCAN+rVV10's structures the four shares were 4, 8, 50 and 52% in HSE06-D3(BJ); 11, 10, 39 and 46% in rev-vdW-DF2; 43, 42, 41 and 53% in RPBE; 4, 5, 35 and 24% in ωB97M-V.", "Energies are electronic ones, extrapolated to no smearing, with no zero-point, thermal or entropy terms and no spin–orbit coupling. They hold for this slab and coverage, and the slab's size wasn't varied for this case.", "These are differences between minima. No barrier was calculated, nor any decomposition of the ligands, and each gas is the one written molecule, though some would condense or form larger ones."], "values": [{"quantity": "energy to take up the last ligand", "definition": "[the starting surface] + NH₃ → [the surface with 1 NH₃ on its Li atom]", "eV": {"r²SCAN+rVV10": -0.39, "HSE06-D3(BJ)": -0.41, "rev-vdW-DF2": -0.32, "RPBE": -0.09, "ωB97M-V": -0.37}, "agreement": "The 4 methods with dispersion agree on the sign, and span 0.09 eV, or 23% of r²SCAN+rVV10's value. RPBE, without dispersion, has the same sign as r²SCAN+rVV10."}, {"quantity": "energy for the atom to leave with its ligands", "definition": "[the surface with 1 NH₃ on its Li atom] → [the surface without its Li atom and 1 F] + LiF(NH₃)", "eV": {"r²SCAN+rVV10": 3.72, "HSE06-D3(BJ)": 3.74, "rev-vdW-DF2": 3.26, "RPBE": 2.5, "ωB97M-V": 3.57}, "agreement": "The 4 methods with dispersion agree on the sign, and span 0.48 eV, or 13% of r²SCAN+rVV10's value. RPBE, without dispersion, has the same sign as r²SCAN+rVV10."}, {"quantity": "energy for the atom to leave as its plain halide", "definition": "[the starting surface] → [the surface without its Li atom and 1 F] + LiF", "eV": {"r²SCAN+rVV10": 4.18, "HSE06-D3(BJ)": 4.22, "rev-vdW-DF2": 3.79, "RPBE": 3.25, "ωB97M-V": 4.07}, "agreement": "The 4 methods with dispersion agree on the sign, and span 0.43 eV, or 10% of r²SCAN+rVV10's value. RPBE, without dispersion, has the same sign as r²SCAN+rVV10."}, {"quantity": "energy of the whole removal from this site", "definition": "[the starting surface] + NH₃ → [the surface without its Li atom and 1 F] + LiF(NH₃)", "eV": {"r²SCAN+rVV10": 3.33, "HSE06-D3(BJ)": 3.32, "rev-vdW-DF2": 2.94, "RPBE": 2.41, "ωB97M-V": 3.2}, "agreement": "The 4 methods with dispersion agree on the sign, and span 0.39 eV, or 12% of r²SCAN+rVV10's value. RPBE, without dispersion, has the same sign as r²SCAN+rVV10."}, {"quantity": "energy of the whole removal from the bulk crystal", "definition": "[one Li atom's share of the bulk crystal] + NH₃ → LiF(NH₃)", "eV": {"r²SCAN+rVV10": 2.17, "HSE06-D3(BJ)": 2.22, "rev-vdW-DF2": 1.88, "RPBE": 1.5, "ωB97M-V": 2.06}, "agreement": "The 4 methods with dispersion agree on the sign, and span 0.34 eV, or 16% of r²SCAN+rVV10's value. RPBE, without dispersion, has the same sign as r²SCAN+rVV10."}], "states": {"about": "All of these are r²SCAN+rVV10's, unless a key names another method. An atom's number is its place in the cell, and a bonded neighbour is any atom within about 1.3 times the sum of the covalent radii. A slab's gap and edges are those of the whole thin slab at its k-points, surface states and underside included, so they aren't the material's own. Where a molecule has no bound empty level, its LUMO is a state of its box. The dipole is the whole cell's, and is positive where its positive end is on top. Numbers differ from state to state. Positions are those of the reacting atom, its ligands and their bonded neighbours, or of the atoms around a vacancy, with the vacuum along +z.", "each": [{"state": "the starting surface", "formula": "Li₇₅F₇₅", "bonded_neighbours_Å": {"Li52": "F110 1.95, F129 1.99, F124 1.99, F122 1.99, F123 1.99"}, "bonds_that_tie_it_to_the_surface_Å": {"Li52": [1.95, 1.99, 1.99, 1.99, 1.99]}, "bader_charges_e": {"Li52": 0.92}, "gap_eV": {"r²SCAN+rVV10": 7.77, "HSE06-D3(BJ)": 8.75}, "band_edges_from_the_vacuum_eV": {"r²SCAN+rVV10": {"highest_filled": -8.18, "lowest_empty": -0.41}, "HSE06-D3(BJ)": {"highest_filled": -9.27, "lowest_empty": -0.53}}, "dipole_e_Å": -0.02, "positions_Å": "Li52 5.80 5.79 13.93; F110 5.79 5.79 11.98; F122 6.81 7.50 13.99; F123 4.77 4.09 13.99; F124 7.50 4.77 13.99; F129 4.09 6.81 13.99"}, {"state": "the surface with 1 NH₃ on its Li atom", "formula": "Li₇₅NH₃F₇₅", "other_starts_relaxed_by_dft_lie_higher_by_eV": [0.19], "bonded_neighbours_Å": {"Li52": "F122 1.99, F129 2.03, F124 2.03, F123 2.08, F110 2.18, N151 2.14"}, "bonds_that_tie_it_to_the_surface_Å": {"Li52": [1.99, 2.03, 2.03, 2.08, 2.18]}, "ligands'_bonds_to_metal_atoms_Å": ["NH₃: N151–Li52 2.14"], "rise_from_its_starting_place_Å": 0.24, "bader_charges_e": {"Li52": 0.91, "N151": -1.09, "sum over the ligands": 0.01}, "gap_eV": {"r²SCAN+rVV10": 6.48, "HSE06-D3(BJ)": 7.17}, "band_edges_from_the_vacuum_eV": {"r²SCAN+rVV10": {"highest_filled": -6.91, "lowest_empty": -0.43}, "HSE06-D3(BJ)": {"highest_filled": -7.78, "lowest_empty": -0.61}}, "dipole_e_Å": 0.34, "positions_Å": "Li52 5.81 5.83 14.17; F110 5.79 5.79 11.99; F122 6.83 7.53 13.98; F123 4.75 4.05 14.01; F124 7.52 4.75 13.99; F129 4.06 6.83 13.99; N151 5.71 5.64 16.30; H152 5.17 6.31 16.83; H153 6.58 5.49 16.81; H154 5.20 4.76 16.32"}, {"state": "NH₃", "formula": "NH₃", "bader_charges_e": {"N1": -1.05}}, {"state": "the surface without its Li atom and 1 F", "formula": "Li₇₄F₇₄", "other_starts_relaxed_by_dft_lie_higher_by_eV": [0.29, 0.37], "bonded_neighbours_Å": {"F109": "Li59 1.89, Li22 1.92, Li50 1.93, Li53 1.93, Li51 1.97", "F123": "Li46 1.85, Li73 1.90, Li52 1.90, Li51 1.93", "F121": "Li57 1.85, Li74 1.89, Li73 1.93, Li50 1.95", "F122": "Li61 1.85, Li55 1.89, Li52 1.93, Li53 1.96", "Li59": "F92 1.85, F109 1.89, F112 1.97, F111 1.97, F113 2.01", "Li57": "F130 1.83, F121 1.85, F111 1.93, F126 1.95", "Li61": "F129 1.83, F122 1.85, F112 1.93, F127 1.94", "Li60": "F132 1.81, F127 1.90, F126 1.90, F113 1.91"}, "gap_eV": {"r²SCAN+rVV10": 7.39, "HSE06-D3(BJ)": 8.46}, "dipole_e_Å": -0.04, "positions_Å": "Li57 5.30 8.70 13.92; Li59 4.14 6.78 11.80; Li60 2.19 7.95 13.91; Li61 3.00 4.86 13.92; F109 5.76 5.81 11.91; F121 6.83 7.66 14.01; F122 4.63 3.99 14.01; F123 7.63 4.69 14.00"}, {"state": "LiF(NH₃)", "formula": "LiNH₃F", "bonded_neighbours_Å": {"Li1": "F2 1.60, N3 2.06"}, "bader_charges_e": {"Li1": 0.9, "F2": -0.93, "N3": -1.13}, "homo_lumo_gap_eV": {"r²SCAN+rVV10": 4.69, "HSE06-D3(BJ)": 5.39}, "positions_Å": "Li1 7.44 8.54 7.48; F2 6.66 9.63 6.61; N3 8.55 7.20 8.59; H4 8.95 7.62 9.42; H5 9.33 6.82 8.07; H6 8.02 6.40 8.92"}, {"state": "LiF", "formula": "LiF", "bonded_neighbours_Å": {"Li1": "F2 1.57"}, "bader_charges_e": {"Li1": 0.93, "F2": -0.93}}]}, "run_times": ["r²SCAN+rVV10 relaxation in our DFT code, with the learned potential PET-MAD choosing the steps, 9 runs (148 to 154 atoms): 31 to 167 s each on 16 vCPUs (AMD EPYC, Intel Xeon).", "r²SCAN+rVV10 single point in our DFT code, with a search for lower electronic states, 9 runs (148 to 154 atoms): 37 to 77 s each on 16 vCPUs (AMD EPYC).", "search for low forms with the learned potential PET-MAD and D3(BJ), 5 runs (148 to 154 atoms): 1,643 to 4,570 s each on 16 vCPUs (AMD EPYC).", "search for low forms with the learned potential PET-MAD and D3(BJ) (150 atoms): 2,398 s on 32 vCPUs (AMD EPYC).", "rev-vdW-DF2 single point in our DFT code, with a search for lower electronic states, 4 runs (148 to 154 atoms): 28 to 196 s each on 16 vCPUs (AMD EPYC, Intel Xeon).", "RPBE single point in our DFT code, with a search for lower electronic states, 4 runs (148 to 154 atoms): 17 to 61 s each on 16 vCPUs (AMD EPYC, Intel Xeon).", "HSE06-D3(BJ) single point in our DFT code, with a search for lower electronic states, 3 runs (148 to 150 atoms): 11 to 21 s each on one H200.", "ωB97M-V single point in our DFT code, with a search for lower electronic states, 3 runs (148 to 150 atoms): 18 to 25 s each on one H200.", "HSE06-D3(BJ) single point in our DFT code, with a search for lower electronic states (154 atoms): 23 s on one H100.", "ωB97M-V single point in our DFT code, with a search for lower electronic states (154 atoms): 40 s on one H100.", "search for a molecule's low forms with the learned potential OrbMol-v2, 3 runs (2 to 6 atoms): 13 to 17 s each on 8 vCPUs (AMD EPYC, Intel Xeon).", "r²SCAN+rVV10 relaxation of a molecule in our DFT code, with the learned potential OrbMol-v2 choosing the steps, 3 runs (2 to 6 atoms): 14 to 28 s each on 16 vCPUs (AMD EPYC, Intel Xeon).", "r²SCAN+rVV10 single point of a molecule in our DFT code, with a search for lower electronic states, 3 runs (2 to 6 atoms): 36 to 114 s each on 8 vCPUs (AMD EPYC, Intel Xeon).", "rev-vdW-DF2 single point of a molecule in our DFT code, with a search for lower electronic states, 3 runs (2 to 6 atoms): 20 to 54 s each on 8 vCPUs (AMD EPYC, Intel Xeon).", "RPBE single point of a molecule in our DFT code, with a search for lower electronic states, 3 runs (2 to 6 atoms): 9 to 29 s each on 8 vCPUs (AMD EPYC, Intel Xeon).", "HSE06-D3(BJ) single point of a molecule in our DFT code, with a search for lower electronic states, 3 runs (2 to 6 atoms): 18 to 89 s each on 8 vCPUs (AMD EPYC, Intel Xeon).", "ωB97M-V single point of a molecule in our DFT code, with a search for lower electronic states, 3 runs (2 to 6 atoms): 49 to 294 s each on 8 vCPUs (AMD EPYC, Intel Xeon).", "r²SCAN+rVV10 single point of the bulk crystal in our DFT code, with a search for lower electronic states (2 atoms): 3 s on 16 vCPUs (AMD EPYC).", "rev-vdW-DF2 single point of the bulk crystal in our DFT code, with a search for lower electronic states (2 atoms): 4 s on 16 vCPUs (AMD EPYC).", "RPBE single point of the bulk crystal in our DFT code, with a search for lower electronic states (2 atoms): 3 s on 16 vCPUs (AMD EPYC).", "HSE06-D3(BJ) single point of the bulk crystal in our DFT code, with a search for lower electronic states (2 atoms): 16 s on 16 vCPUs (AMD EPYC).", "ωB97M-V single point of the bulk crystal in our DFT code, with a search for lower electronic states (2 atoms): 17 s on one H200."]}